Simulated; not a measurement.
{"formula": "KTa2Te4", "space_group": "C2/m", "property": "optical response and colour of a metal", "method": {"name": "r²SCAN+rVV10", "program": "dft", "known_error": "In our tests on 21 metals, its reflectance near 633 nm missed the measured one by 4 percentage points in the median, but by 19 to 28 in copper, TiN and AuAl₂, and in an earlier test by 38 in VN."}, "notes": ["The spectrum is that of independent particles, without local fields or spin–orbit coupling. The free electrons' damping isn't calculated, but taken as 0.1 eV. The transitions between bands are smeared by 0.1 eV, and their lifetimes, which would smooth peaks and dips, are left out.", "A reflectance is a flat surface's at normal incidence, and the colour is that of its mirror reflection in daylight. They and ε are means over polarisations. The film is free-standing and has that mean ε, and the sunlight is AM1.5G. The sphere is far smaller than the wavelength, and a value for a range is a mean over photon energy. The dip is the lowest clear local minimum from 390 to 750 nm, and its place is only rough.", "The lowest plasmon is taken as the first energy at which ε₁ rises through zero with an ε₂ under 2, or under 5 if that zero is sharp. The strongest peak of energy loss can lie far higher. Over 8 eV ε₁ often grazes zero, so the plasmon can be many eV wide, and another zero could have counted. Its energy hasn't been tested against measurement."], "structure": {"cell": {"a": 17.827, "b": 3.62, "c": 6.59, "beta": 103.93}, "sites": [["K", "2a", 0, 0, 0], ["Ta", "4i", 0.254, 0, 0.3195], ["Te", "4i", 0.1291, 0, 0.5049], ["Te", "4i", 0.334, 0, 0.9846]], "relaxed_in": "r²SCAN+rVV10", "starting_structure": "a calculated one from the Alexandria database"}, "values": {"unscreened_plasma_energy_of_free_electrons_eV": 1.68, "least_unscreened_plasma_energy_over_polarisations_eV": 1.01, "polarisation_of_plasmon_and_onset": "in the direction in which the crystal conducts best", "lowest_plasmon_eV": 16.26, "interband_onset_eV": null, "reflectance_percent": {"450 nm": 34, "550 nm": 32, "633 nm": 32, "650 nm": 31}, "permittivity_at_633_nm": {"ε1": 8.4, "ε2": 6.5}, "dip_in_reflectance": {"wavelength_nm": 700, "reflectance_percent": 28}, "interband_ε2": {"0.5 eV": 7.4, "0.75 eV": 19, "1 eV": 10, "1.25 eV": 5.8, "1.5 eV": 5.4, "2 eV": 6.5, "3 eV": 8.0, "5 eV": 11}, "colour_CIELAB": {"L*": 63, "a*": 1, "b*": -2, "C*": 2}, "sunlight_absorbed_by_an_opaque_piece_percent": 66, "daylight_through_a_10_nm_film_percent": 53, "width_of_hyperbolic_range_eV": 0.0, "absorption_of_a_small_sphere_in_water_um2_per_um3": {"400 to 700 nm": 9.8, "700 to 1350 nm": 5.7}, "mean_interband_ε2_from_800_to_2500_nm": 10}, "ground_state": {"method": "r²SCAN+rVV10", "program": "dft", "energy_above_hull_meV_per_atom": 5, "magnetic_order": "none"}, "notes_on_the_results": {"notes": ["The free electrons' plasma energy is 1.68 eV (2.4 along b, 1.3 at 16° from c and 1.0 at 30° from a). The plasmon is given for light polarised in the direction in which the crystal conducts best. That polarisation's ε₁ first rises through zero at 0.45 eV, but with an ε₂ of 18 that is too damped to count as a plasmon. The lowest zero that is sharp, or has little loss, is the plasmon at 16.26 eV.", "Up to 8 eV, the mean ε₂ of the transitions between bands has local peaks of 19 at 0.8 eV and 11 at 5.0 eV. For light polarised in the direction in which the crystal conducts best, the ε₂ of the transitions between bands is already over 1 at 0.3 eV, the lowest energy that is looked at, so no onset is given. A clear window, in which it stays under 1 just above the plasmon, is looked for only where the plasmon lies under 5 eV.", "At 633 nm, depending on the polarisation, the reflectance runs from 26 to 36%, a contrast of 10 points.", "Between 0.5 and 5 eV, a small sphere of it in water absorbs with its most prominent peak at 1.60 eV, where its cross-section for each volume is 9.1 μm² per μm³ and ε is −0.05 + 5.9i for the polarisation that absorbs most. By 5 eV that cross-section has risen further, to 35. The sphere's plasmon needs ε₁ near −3.5 and a small ε₂.", "From 4.96 eV to 7.13 eV, ε₁ is negative for one polarisation and positive for another, and that is the widest of several such stretches. But to count as hyperbolic it has to be larger in size than ε₂ in both, and no such range is 0.05 eV wide. Within that stretch it comes nearest at 6.48 eV, where ε is −1.6 + 4.8i along c and 2.4 + 8.5i perpendicular to the bc plane."]}, "run_times": {"this_property": ["r²SCAN+rVV10 single point with independent-particle optics (7 atoms, 336 k-points, 117 bands, k·p interpolation between the k-points): 61 s on 16 vCPUs (Intel Xeon)."]}}